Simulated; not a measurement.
{"formula": "Li2SrPuCl8", "space_group": "P-1", "property": "orbital make-up of the electronic states", "method": {"name": "r²SCAN+U (U = 1 eV on Pu), with Löwdin's projections of the states", "program": "dft", "known_error": "We haven't tested it with a U on an f shell, and without a U another choice of orbitals often changes a share by 10 to 60% of itself, and typically moves a centre by 0.1 eV, or by 0.3 for an early metal's d and 0.7 for a metal's p."}, "notes": ["The DFT code projects the states on free atoms' orbitals, made orthogonal by Löwdin's method, and our own script averages over energy, so counts and shares are approximate.", "A shell's centre is the mean energy of the middle 80% of its filled states, over all its element's atoms, and its marks are the means around their 10% and 90% points. Its count includes its share of the bonds, so a formally empty shell has one too.", "Energies are from the valence-band top, and states are counted down to −12 eV, or −17 for Pu 6d and Cl 3p. A shell may have gaps between its marks, so its centre is a mean and needn't be a level. Weight in a distant band can pull a mark far out, and the centre too.", "The U lowers the filled states of the shell that it acts on and raises the empty ones, so these figures depend on its size.", "In reality the 5f states of Pu are much changed by spin–orbit coupling and by correlation, which are left out, so their figures are only a rough guide.", "The shares of the highest filled and the lowest empty state are means over any states that are degenerate with them. Those within 0.3 eV can differ, since a flatter band nearby can outweigh that state.", "The rest of the states lies in shells that aren't named, such as most elements' outer s, or in no orbital, as between the atoms. Most metals' empty p shells aren't projected on, so their neighbours' counts and shares take in part of that weight.", "The empty d shell of Sr is projected on for the shares, and not for the counts.", "The d shells of Sr and Pu are wide enough to take in part of the neighbours' states, so their weight in the filled states can be too high.", "The remaining notes are on the crystal's structure and ground state.", "r²SCAN+U can choose the wrong magnetic order, or give one to a crystal that really has none."], "caution": "The crystal's structure or ground state is in some doubt; see the notes after the results.", "structure": {"cell": {"a": 6.165, "b": 6.275, "c": 8.562, "alpha": 86.91, "beta": 86.21, "gamma": 88.23}, "sites": [["Li", "2i", 0.4591, 0.4696, 0.1991], ["Sr", "1a", 0, 0, 0], ["Pu", "1b", 0, 0, 0.5], ["Cl", "2i", 0.2275, 0.8198, 0.7243], ["Cl", "2i", 0.2339, 0.8253, 0.268], ["Cl", "2i", 0.2594, 0.3137, 0.4625], ["Cl", "2i", 0.2913, 0.3397, 0.9847]], "relaxed_in": "r²SCAN+U (U = 1 eV on Pu)", "starting_structure": "a calculated one from the Alexandria database"}, "values": {"filled_shells": {"Pu 6d": {"electrons_per_atom": 2.2, "centre_eV": null, "lower_mark_eV": null, "upper_mark_eV": -1.6}, "Pu 5f": {"electrons_per_atom": 4.8, "centre_eV": -1.76, "lower_mark_eV": -2.4, "upper_mark_eV": -0.5}, "Cl 3p": {"electrons_per_atom": 5.5, "centre_eV": -1.37, "lower_mark_eV": -2.7, "upper_mark_eV": -0.3}}, "shares_within_0.3_eV_of_the_valence_band_top_percent": {"Cl 3p": 93, "Pu 5f": 5, "Sr 4d": 1, "the rest": 1}, "shares_within_0.3_eV_of_the_conduction_band_bottom_percent": {"Pu 5f": 85, "Cl 3p": 13, "the rest": 2}, "shares_of_the_highest_filled_state_percent": {"Cl 3p": 91, "Pu 5f": 8, "the rest": 1}, "shares_of_the_lowest_empty_state_percent": {"Pu 5f": 93, "Cl 3p": 5, "the rest": 2}, "other_spins_edge_below_the_valence_band_top_eV": 0.05, "other_spins_edge_above_the_conduction_band_bottom_eV": 1.05, "top_and_bottom_have_opposite_spins": false}, "ground_state": {"method": "r²SCAN+U", "program": "dft", "energy_above_hull_meV_per_atom": 49, "magnetic_order": "ferromagnetic", "kind_of_order_is_decided_in_this_method": false}, "notes_on_the_results": {"notes": ["Part of Pu 6d lies far down, among the s bands, which pull its lower mark down to −13.9 eV, and can pull its centre too, which comes out at −4.92 eV, so neither is given as a value.", "The remaining notes are on the crystal's structure and ground state.", "The crystal's relaxation began in space group P2/m with 12 atoms in the primitive cell, and didn't keep that symmetry.", "The ground state's moments on plutonium are the spins alone, without the orbital moments that spin–orbit coupling brings. The real moments on plutonium, and their order, may be quite different, or they may vanish.", "The magnetic order is undecided, since the lowest states are too close to rank with confidence.", "The electrons with a U may settle in several states, and this is the lowest that a search found in this cell. An order of f orbitals can distort a crystal far more here than it really does."]}, "run_times": {"this_property": ["r²SCAN+U single point with density of states, 2 runs (12 atoms, 48 k-points, 567-point k-mesh for the density of states, spin-polarised): 75 s to 2.6 min each on 16 vCPUs (Intel Xeon).", "Of these, the runs added for the analysis of the shells (methods run: r²SCAN+U) used 42 vCPU-minutes.", "Of these, the runs added for the analysis of the band edges (methods run: r²SCAN+U) used 20 vCPU-minutes.", "A calculation may also rest on runs that weren't added for it."]}}